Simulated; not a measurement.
{"formula": "Tl3U2NpSe6", "space_group": "C2/m", "property": "effective masses", "method": {"name": "r²SCAN+rVV10 without spin–orbit coupling or phonons, as the bare bands' conductivity masses, averaged over each edge's carriers at 300 K", "program": "The DFT code and BoltzTraP2 26.3.1", "known_error": "We have no test on magnets or on f bands, whose masses depend strongly on the functional."}, "notes": ["A carrier's mass is the harmonic mean over directions.", "The distance to the next band is the least at one k-point, among the states within 0.1 eV of the edge.", "The masses are averaged over magnetic domains.", "A density-of-states mass is that of one band with both spins which would hold as many carriers.", "The moments are held in their order, which a real crystal may have lost at 300 K. Another order, even of nearly the same energy, can halve or double a heavy mass.", "In reality an actinide's 5f bands are much changed by spin–orbit coupling and by correlation, which are left out, so the figures for any edge that is made of them are only a rough guide.", "Coordinates of k are in the reciprocal axes of the conventional cell.", "The remaining notes are on the crystal's structure and ground state.", "A partly filled 5f shell has several states in r²SCAN, and a calculation can end in one that is up to 0.1 eV per atom above the lowest, with another gap and another ranking of the magnetic orders.", "The ground state's moments on uranium and neptunium are the spins alone, without the orbital moments that spin–orbit coupling brings. The real moments on uranium and neptunium, and their order, may be quite different, or they may vanish.", "r²SCAN puts the filled 5f levels of uranium and neptunium too high and the empty ones too low, so the real gap may be much wider than r²SCAN's.", "The ground state's two gaps alone don't show whether spin–orbit coupling has inverted the bands.", "With spin–orbit coupling a gap in r²SCAN+rVV10 is usually too narrow, unless the bands are inverted, so it needn't be nearer the real one than the gap without.", "r²SCAN+rVV10 can choose the wrong magnetic order, or give one to a crystal that really has none."], "caution": "Some of these results are doubtful; see the notes after them.", "values": {"electron_mass_mₑ": 0.47, "electron_masses_by_direction_mₑ": {"along a": 0.31, "along b": 0.35, "normal to the ab plane": 4.5}, "electron_density_of_states_mass_mₑ": 1.2, "effective_density_of_conduction_states_at_300_K_per_cm3": 3.4e+19, "conduction_bottom_at": "zone-boundary point k = (0.5, 0.5, −0.5)", "distance_to_the_next_conduction_band_of_its_spin_eV": 0.1, "distance_to_the_conduction_bottom_of_the_other_spin_eV": 0.43, "hole_mass_mₑ": 1.2, "hole_masses_by_direction_mₑ": {"at 2° from a": 0.6, "along b": 1.2, "at 2° from the normal to the ab plane": 11}, "hole_density_of_states_mass_mₑ": 2.4, "effective_density_of_valence_states_at_300_K_per_cm3": 9.3e+19, "valence_top_at": "zone-boundary point k = (0.5, 0.5, 0)", "distance_to_the_next_valence_band_of_its_spin_eV": 0.0, "distance_to_the_valence_top_of_the_other_spin_eV": 1.38}, "structure": {"cell": {"a": 7.342, "b": 12.738, "c": 8.088, "beta": 107.65}, "sites": [["Tl", "2a", 0, 0, 0], ["Tl", "4g", 0, 0.3337, 0], ["U", "4h", 0, 0.1667, 0.5], ["Np", "2d", 0, 0.5, 0.5], ["Se", "4i", 0.2362, 0, 0.7118], ["Se", "8j", 0.2374, 0.3331, 0.7114]], "relaxed_in": "r²SCAN+rVV10", "starting_structure": "a calculated one from the Alexandria database"}, "ground_state": {"method": "r²SCAN+rVV10", "program": "dft", "energy_above_hull_meV_per_atom": 5, "magnetic_order": "ferromagnetic", "kind_of_order_is_decided_in_this_method": false}, "notes_on_the_results": {"notes": ["Spin–orbit coupling, which is left out, takes much of r²SCAN+rVV10's gap, so the real masses may be far from these, and even several times lighter.", "HSE06 puts the valence top at zone-boundary point k = (0, 0, 0.5), so the holes' masses may differ from these.", "The gap of these bands, 0.36 eV, is well under HSE06's, 1.01, so their edges may be other states than the real ones, or have other shapes.", "The interpolation failed our checks on a uniform k-mesh of 180 points, so these masses are from one of 448, with any finer points near the band edges.", "The remaining notes are on the crystal's structure and ground state.", "The magnetic order is undecided, since an order that lay near or below parallel spins in rougher runs has no final run on this structure.", "The gap depends on the magnetic order: on the k-points of the final runs in r²SCAN+rVV10, an order with opposed spins at +16.3 meV per U or Np atom has a gap about 0.4 eV wider than the given order's."]}, "run_times": {"this_property": ["r²SCAN+rVV10 single point with band energies, 12 runs (12 atoms, 120 k-points, spin-polarised): from 22 min (bands at 92 k-points) to 43 min (bands at 298 k-points) on 16 vCPUs (Intel Xeon), summing to 6.7 h.", "BoltzTraP2, band interpolation and Boltzmann transport (12 atoms, 11 bands, 619 irreducible k-points): 8 s on 4 vCPUs (Intel Xeon).", "BoltzTraP2, band interpolation and Boltzmann transport (12 atoms, 11 bands, 1,749 irreducible k-points): 31 s on 32 vCPUs (AMD EPYC).", "Together these used 108 vCPU-hours."]}}